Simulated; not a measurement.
{"formula": "Ag2HfF6", "space_group": "P-62m", "property": "point defect", "of": {"defect": "F vacancy", "site": ["F", "3g", 0.664, 0, 0.5]}, "method": {"name": "DD-RSH-CAM supercell at one k-point, with the atoms held where r²SCAN left them after a search in PBEsol, and corrected for its size", "program": "VASP 6.6.1, with our DFT code for the band gap and the permittivities, and pydefect 0.10.1 for the correction", "known_error": "Seven anion vacancies' levels were 0.2 eV from measured ones on average."}, "notes": ["Only the nearest neighbours are listed, so longer bonds may be left out.", "The remaining notes are on the crystal's structure and ground state.", "r²SCAN puts Cu's and Ag's filled d levels too high, so such a compound's gap is typically 1 to 2 eV too narrow, and can close.", "With spin–orbit coupling a gap in r²SCAN is usually too narrow, so it needn't be nearer the real one than the gap without."], "caution": "The crystal's structure or ground state is in some doubt; see the notes after the results.", "values": {"host_band_gap_eV": 7.25, "stable_charges": [1, -1], "transition_levels": [{"charges": "+1/-1", "above_valence_band_eV": 5.76, "below_conduction_band_eV": 1.49}]}, "structure": {"cell": {"a": 6.143, "c": 3.411}, "sites": [["Ag", "2c", "1/3", "2/3", 0], ["Hf", "1b", 0, 0, 0.5], ["F", "3f", 0.2279, 0, 0], ["F", "3g", 0.664, 0, 0.5]], "relaxed_in": "r²SCAN", "starting_structure": "a calculated one, made by putting other elements into a structure from the Materials Project or the Crystallography Open Database and relaxing it with the learned potential PET-OMat"}, "ground_state": {"method": "r²SCAN", "program": "our DFT code", "energy_above_hull_meV_per_atom": 15, "magnetic_order": "none"}, "notes_on_the_results": {"notes": ["Charges from +1 to −1 were calculated, in a supercell of 81 atoms whose images lie 10.2 Å apart. There, at one mean-value k-point, away from Γ, VASP relaxed eight defect structures with PBEsol, and then, with r²SCAN, the best at each charge that the defect held. A relaxation stops, often at its first step in the second functional, once it is predicted to gain under 4 meV more in the first or 8 meV in the second, and that gain is counted. One that runs out of steps may have up to 50 meV left. The size correction (after Kumagai and Oba) uses a static permittivity of 7.4 to 13.4 by axis. Of two sites it is on the one that is lowest at a charge of +1, by 0.13 eV in PBEsol. Its other charges were started only there, and on another site its levels may differ.", "VASP then ran DD-RSH-CAM on three of the defect's structures and on the perfect cell, with the atoms held. Those are the states that were stable in r²SCAN or might become so, and the hybrid hasn't tested any other charge. The valence-band top is the perfect cell's highest level, moved by r²SCAN's step from its k-point to the true top, and the gap of 7.3 eV is DD-RSH-CAM's by our DFT code. These values leave out spin–orbit coupling, which narrows the ground state's gap by 0.21 eV. DD-RSH-CAM's share of exact exchange falls from 100% at short range to 33% at long range, which is the inverse of the crystal's electronic permittivity, and is half way between at 0.3 Å. Where a band edge is made of d levels whose shell isn't full, DD-RSH-CAM's gap can be far too wide: by 1 to 3 eV in the monoxides from MnO to NiO (Liu et al., 2020, J. Phys.: Condens. Matter 32, 015502). In our tests it is 0.7 eV too wide in TiO₂, whose shell is empty, and in LiCoO₂, whose cobalt has no moment, it is 6.5 eV where HSE06 gives 4.2.", "As the Fermi level rises through the gap, the defect's charge goes from +1 to −1. (+1/−1) lies 5.76 eV above the valence-band top and 1.49 eV below the conduction-band bottom. It takes more than one electron at once (negative U), and there the charge 0 lies 0.28 eV higher.", "Counting from the valence-band top, the study from r²SCAN's energies, in HSE06's gap of 4.6 eV, has (+1/−1) at 3.56 eV. That puts (+1/−1) 1.01 eV below HSE06's conduction-band bottom.", "At a charge of +1, its nearest Hf (at first 2.06 Å away) moves about 0.35 Å outwards, and its 4 nearest F (at first 2.50 Å away) move about 0.2 Å inwards. At a charge of −1, one Ag atom nearby moves 1.1 Å towards the site, and then has 5 F at 2.47 to 2.93 Å and 3 Ag at 2.69 to 2.83 Å, while one other Ag atom moves 1.1 Å towards the site.", "The remaining notes are on the crystal's structure and ground state.", "The crystal lies 15 meV per atom above another structure of this formula, one built by analogy with a form of K₂HfF₆, in space group C2/c."]}, "run_times": {"this_property": ["Our DFT code, r²SCAN DFPT permittivity and Born charges with their ground state (9 atoms, 112 k-points, further k-points of its own for the field's response): 37 s on 4 vCPUs (AMD EPYC).", "Our DFT code, RPA@r²SCAN dielectric matrix at one q-point with its ground state (9 atoms, 12 k-points, 1,001 empty bands, 150 eV screening cutoff): 25 s on 16 vCPUs (Intel Xeon).", "Our DFT code, DD-RSH-CAM single point (9 atoms, 54 k-points): 18 s on 16 vCPUs (Intel Xeon).", "Our DFT code, DD-RSH-CAM's screened stand-in single point with band energies (9 atoms, 54 k-points, bands at 1 k-point): 34 s on 16 vCPUs (Intel Xeon).", "Our DFT code, r²SCAN single point (9 atoms, 112 k-points): 7 s on 4 vCPUs (Intel Xeon 6975P-C).", "Our DFT code, HSE06 single point with band energies (9 atoms, 54 k-points, bands at 1 k-point): 14 s on 16 vCPUs (AMD EPYC).", "Our DFT code, r²SCAN single point with band energies (9 atoms, 225 k-points, bands at 4 k-points): 7 s on 4 vCPUs (Intel Xeon 6975P-C).", "Our DFT code, r²SCAN DFPT Γ-point phonons, permittivity and Born charges with their ground state (9 atoms, 112 k-points, further k-points of its own for the field's response): 44 s on 4 vCPUs (AMD EPYC).", "pydefect, finite-size charge corrections, 9 runs: 2 to 4 s each on 4 vCPUs, summing to 24 s.", "Its runs, timed or not, include those on the perfect crystal, and the semilocal search for the defect's structures."]}}